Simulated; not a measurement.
{"material": "amorphous SiO₂/largely crystalline HfO₂ with an oxide layer of 75% Zr and 25% La", "family": "dipole layers between amorphous silica and largely crystalline hafnia", "design": {"dopant": "La", "codopant": "Zr", "share": 75}, "added_cations_1e14_per_cm2": {"La": 1.81, "Zr": 5.44}, "method": "Learned potentials made this structure. NEP89 quenched the two films, and PET-MAD relaxed them, and then, with every mass set to 25 u, melted the middle of the stack at 5000 K, held it at 3200 K for 4.5 ps, cooled it to 1400 K in 9 ps and then to 100 K, and relaxed it. r²SCAN at 500 eV (PAW, Γ point, dipole correction) then relaxed it for up to 12 steps, towards 0.12 eV/Å. Atoms tagged 0 stayed where the potentials put them, and those tagged 2 moved as one body. The undoped stacks' and crystalline oxides' values were calculated beforehand in the DFT code, with the same PAW files. A threshold shift is the vacuum step of a blank, which is the same stack with a layer of HfO₂, less this stack's.", "check_against_measurements": "This method missed its check: for six elements, differences between mean shifts were 0.32 V off, where 0.25 was allowed and predicting no change gives 0.44. That supports a large change's direction, and not its size. The other quantities are unchecked. No measured shift was compared for Zr.", "limits": "There is no silicon channel, gate metal or fixed charge, and the layer was put at the interface by hand. The potentials have no explicit long-range electrostatics. PET-MAD's energies favour large dipoles more than r²SCAN's do, so it probably exaggerates differences between layers. The slab's free faces can set its gap. The melt's height is fixed by an assumed volume for each oxide, which the added thickness mostly repeats.", "note": "This is one small glass. Its step scatters from glass to glass by 0.6 to 1.2 V, depending on the layer, so only the mean of many is a prediction. A state's shares are as the DFT code divides it among the atoms, and another division would give other shares.", "zero_of_the_shifts": "The blank only adds HfO₂ to HfO₂, which should shift nothing, yet its vacuum step lies 0.26 ± 0.05 V from that of the stack with no layer, for an unknown cause. So the zero of these shifts is unsure by about that much, and those from the blank were mostly more negative than the measured ones. This layer's mean shift is negative from the blank and positive from the stack with no layer, so the calculation doesn't show which way it moves a threshold.", "threshold_shift_of_all_cells_V": {"mean": -0.254, "standard_error": 0.067, "cells": 128, "mean_from_the_stack_with_no_layer": 0.01}, "r2SCAN": {"vacuum_step_hafnia_less_silica_eV": -1.216, "slab_gap_eV": 4.074, "highest_filled_state_shares": {"O": 0.95, "Si": 0.0, "Hf": 0.02, "La": 0.01, "Zr": 0.02}, "lowest_empty_state_shares": {"O": 0.33, "Si": 0.01, "Hf": 0.14, "La": 0.05, "Zr": 0.47}, "threshold_shift_V": -0.201, "largest_force_left_eV_per_angstrom": 0.104, "dopants": {"La": {"effective_coordination_number": 5.5, "oxygen_bond_angstrom": 2.45, "share_of_its_oxygens_on_Si": 0.5, "share_of_its_oxygens_on_Hf": 0.5}, "Zr": {"effective_coordination_number": 5.14, "oxygen_bond_angstrom": 2.078, "share_of_its_oxygens_on_Si": 0.56, "share_of_its_oxygens_on_Hf": 0.41}}, "Si_O_Si_bridges": 39, "oxygens_on_one_Si": 18, "O_O_bonds": 0}, "structure_from_the_learned_potentials": {"cell_angstrom": [10.5, 10.5, 29.0], "elements": "O O O O O O Si O O O O O Si Si O O Si O O Si O O Si Si O O O Si O Si Si O O O O O Si O O O Si O O Si Si Si O Si Si Si Si Si O O Si Si O O O O O Si O O Si O O O O O O O Hf O Hf Hf O Hf Hf Hf O Hf O O O O O O O Hf Hf O Hf Hf O O O O Hf O O O Hf O O O O Hf O O O O O Hf O O O Hf Hf Hf O Hf O O O Hf Hf O O O O O O O O O O Hf Hf O O O Hf O O O La O Zr O O Zr O O O Zr O La O Zr Zr Zr O O O O O", "tags": "11011101000011110100001111110101011001101010001011111001111110011000000121112121222212212121211121221121211211122111211112222122112212222121112211111111111111111111111", "positions_angstrom": [[8.681, 4.148, 10.728], [9.676, 8.925, 14.188], [5.738, 10.232, 6.146], [2.345, 5.946, 16.601], [4.143, 5.206, 10.438], [4.291, 0.594, 10.595], [6.43, 6.566, 7.375], [10.182, 2.588, 12.182], [1.25, 0.537, 7.259], [0.655, 1.933, 5.139], [3.642, 8.702, 6.584], [6.142, 5.999, 8.896], [1.835, 5.992, 15.033], [4.948, 6.516, 9.87], [10.036, 1.374, 8.963], [4.886, 1.108, 13.279], [0.728, 7.141, 7.776], [2.158, 1.698, 9.388], [9.621, 7.134, 5.229], [8.644, 1.46, 8.114], [10.139, 5.967, 7.533], [3.02, 0.403, 5.466], [4.575, 3.654, 10.566], [4.85, 2.11, 14.562], [7.558, 8.595, 12.493], [5.822, 1.551, 15.786], [9.914, 7.765, 11.7], [9.841, 4.228, 11.855], [0.461, 9.756, 5.034], [6.157, 7.752, 12.552], [0.999, 1.764, 8.296], [4.419, 2.826, 9.159], [2.16, 6.698, 7.123], [0.781, 7.239, 9.399], [6.153, 3.616, 10.883], [4.944, 6.432, 6.66], [1.363, 0.512, 5.643], [7.657, 2.532, 8.865], [9.616, 10.379, 12.074], [7.773, 0.113, 7.888], [3.754, 1.348, 9.25], [8.379, 9.39, 5.717], [8.933, 6.073, 16.456], [7.14, 9.61, 6.774], [4.124, 10.233, 6.524], [3.674, 7.267, 7.295], [3.679, 2.832, 11.677], [10.28, 2.947, 6.124], [0.635, 6.934, 10.99], [9.167, 8.874, 12.649], [9.021, 1.374, 12.317], [7.562, 3.021, 10.398], [5.423, 6.805, 16.124], [0.056, 8.493, 7.18], [9.87, 8.713, 5.727], [3.834, 1.22, 12.04], [3.313, 2.247, 15.14], [0.439, 5.306, 11.288], [0.332, 6.584, 15.0], [6.372, 6.381, 13.397], [3.84, 10.116, 18.742], [9.252, 5.818, 6.177], [8.962, 2.128, 6.662], [5.599, 7.384, 11.049], [6.289, 8.114, 16.628], [9.746, 4.379, 5.533], [3.961, 7.389, 8.89], [6.796, 8.162, 7.438], [7.65, 5.815, 6.582], [4.055, 0.388, 8.017], [0.745, 3.134, 7.439], [7.847, 1.69, 11.278], [5.305, 6.933, 22.436], [6.956, 4.776, 18.11], [2.798, 3.689, 16.581], [8.522, 6.055, 18.424], [5.304, 3.049, 23.909], [7.206, 8.499, 19.865], [3.554, 4.345, 23.539], [1.961, 0.717, 18.561], [1.805, 3.05, 23.912], [7.056, 9.596, 23.537], [0.055, 0.566, 22.151], [7.054, 3.096, 21.955], [8.86, 8.197, 18.134], [5.307, 8.301, 23.907], [5.304, 0.242, 23.961], [1.583, 4.369, 14.88], [3.553, 3.094, 21.954], [1.882, 5.791, 18.74], [3.555, 9.596, 23.537], [7.138, 2.062, 18.082], [7.052, 4.345, 23.539], [0.182, 3.22, 19.736], [1.829, 7.206, 20.29], [1.788, 4.45, 20.246], [3.555, 0.568, 22.148], [5.327, 1.957, 20.153], [8.803, 6.932, 22.437], [0.058, 8.346, 21.951], [9.025, 9.686, 20.083], [8.661, 1.981, 20.307], [0.055, 9.593, 23.538], [1.99, 1.929, 20.265], [3.556, 5.818, 22.15], [7.583, 8.358, 15.771], [4.734, 4.436, 16.352], [1.804, 6.932, 22.435], [8.78, 0.365, 16.729], [0.042, 1.458, 18.627], [1.126, 3.83, 17.848], [8.805, 8.3, 23.908], [8.804, 0.242, 23.966], [7.044, 3.354, 19.733], [8.959, 4.318, 19.519], [5.326, 7.732, 20.363], [0.056, 3.093, 21.957], [8.647, 0.641, 18.736], [10.47, 8.29, 19.521], [3.689, 3.246, 19.91], [0.004, 6.299, 18.731], [5.306, 1.682, 22.437], [3.556, 8.345, 21.952], [1.804, 5.491, 23.962], [5.304, 5.492, 23.964], [5.157, 5.655, 18.007], [1.804, 1.682, 22.439], [8.806, 3.051, 23.912], [1.925, 0.378, 16.621], [5.335, 4.559, 19.95], [8.801, 5.491, 23.965], [7.053, 5.818, 22.15], [1.562, 9.603, 19.678], [7.058, 8.346, 21.952], [1.804, 8.3, 23.906], [7.057, 0.57, 22.149], [1.806, 0.241, 23.965], [3.461, 8.503, 19.921], [0.054, 4.346, 23.541], [1.983, 9.313, 14.509], [3.488, 4.561, 18.376], [8.621, 7.046, 20.317], [8.807, 1.683, 22.44], [0.052, 5.818, 22.151], [5.312, 9.416, 16.738], [6.71, 10.202, 18.942], [1.156, 0.947, 14.561], [7.721, 3.995, 15.4], [9.756, 4.631, 15.182], [3.592, 7.153, 18.438], [9.984, 2.68, 15.599], [8.071, 1.889, 15.675], [3.6, 2.106, 18.028], [5.363, 3.524, 13.964], [2.911, 6.876, 14.249], [5.37, 0.784, 17.846], [0.725, 8.447, 17.36], [2.92, 8.588, 16.438], [2.566, 0.332, 12.526], [6.105, 5.084, 14.867], [9.601, 8.081, 16.069], [2.938, 8.618, 12.942], [9.348, 4.788, 13.281], [2.008, 7.509, 11.628], [6.565, 7.375, 18.157], [8.422, 1.354, 13.82], [4.911, 8.612, 13.163]]}, "structure_after_r2SCAN": {"cell_angstrom": [10.5, 10.5, 29.0], "elements": "O O O O O O Si O O O O O Si Si O O Si O O Si O O Si Si O O O Si O Si Si O O O O O Si O O O Si O O Si Si Si O Si Si Si Si Si O O Si Si O O O O O Si O O Si O O O O O O O Hf O Hf Hf O Hf Hf Hf O Hf O O O O O O O Hf Hf O Hf Hf O O O O Hf O O O Hf O O O O Hf O O O O O Hf O O O Hf Hf Hf O Hf O O O Hf Hf O O O O O O O O O O Hf Hf O O O Hf O O O La O Zr O O Zr O O O Zr O La O Zr Zr Zr O O O O O", "tags": "11011101000011110100001111110101011001101010001011111001111110011000000121112121222212212121211121221121211211122111211112222122112212222121112211111111111111111111111", "positions_angstrom": [[8.762, 4.248, 10.657], [9.87, 9.074, 14.062], [5.738, 10.232, 6.146], [2.632, 6.19, 16.498], [4.198, 5.277, 10.478], [4.367, 0.678, 10.572], [6.43, 6.566, 7.375], [10.343, 2.702, 12.039], [1.25, 0.537, 7.259], [0.655, 1.933, 5.139], [3.642, 8.702, 6.584], [6.142, 5.999, 8.896], [2.116, 6.183, 14.934], [4.981, 6.574, 9.873], [10.039, 1.368, 8.959], [5.08, 1.252, 13.23], [0.728, 7.141, 7.776], [2.182, 1.729, 9.366], [9.621, 7.134, 5.229], [8.644, 1.46, 8.114], [10.139, 5.967, 7.533], [3.02, 0.403, 5.466], [4.64, 3.726, 10.534], [5.101, 2.288, 14.489], [7.676, 8.773, 12.38], [6.096, 1.753, 15.707], [9.991, 7.84, 11.639], [9.964, 4.327, 11.747], [0.461, 9.756, 5.034], [6.274, 7.936, 12.456], [0.999, 1.764, 8.296], [4.438, 2.885, 9.137], [2.16, 6.698, 7.123], [0.837, 7.319, 9.371], [6.22, 3.696, 10.826], [4.944, 6.432, 6.66], [1.363, 0.512, 5.643], [7.683, 2.544, 8.87], [9.739, 10.489, 11.93], [7.773, 0.113, 7.888], [3.781, 1.399, 9.227], [8.379, 9.39, 5.717], [9.323, 6.268, 16.42], [7.14, 9.61, 6.774], [4.124, 10.233, 6.524], [3.674, 7.267, 7.295], [3.776, 2.925, 11.677], [10.28, 2.947, 6.124], [0.731, 7.029, 10.958], [9.295, 9.007, 12.549], [9.203, 1.488, 12.248], [7.638, 3.106, 10.38], [5.739, 7.05, 16.064], [0.056, 8.493, 7.18], [9.87, 8.713, 5.727], [3.982, 1.328, 12.028], [3.583, 2.463, 15.085], [0.567, 5.396, 11.189], [0.615, 6.763, 14.83], [6.535, 6.581, 13.308], [4.179, 10.405, 18.7], [9.252, 5.818, 6.177], [8.962, 2.128, 6.662], [5.661, 7.509, 10.985], [6.627, 8.344, 16.568], [9.746, 4.379, 5.533], [3.961, 7.389, 8.89], [6.796, 8.162, 7.438], [7.65, 5.815, 6.582], [4.055, 0.388, 8.017], [0.745, 3.134, 7.439], [7.94, 1.829, 11.328], [5.638, 7.275, 22.368], [7.281, 5.036, 18.039], [3.116, 3.926, 16.513], [8.856, 6.302, 18.365], [5.637, 3.391, 23.841], [7.534, 8.783, 19.794], [3.887, 4.687, 23.471], [2.288, 0.997, 18.495], [2.138, 3.391, 23.843], [7.389, 9.938, 23.468], [0.388, 0.908, 22.082], [7.388, 3.437, 21.886], [9.228, 8.422, 18.033], [5.64, 8.643, 23.839], [5.637, 0.583, 23.893], [1.869, 4.563, 14.814], [3.886, 3.436, 21.886], [2.212, 6.093, 18.646], [3.888, 9.937, 23.468], [7.459, 2.33, 17.978], [7.385, 4.687, 23.471], [0.531, 3.528, 19.658], [2.179, 7.499, 20.22], [2.14, 4.751, 20.167], [3.888, 0.909, 22.079], [5.656, 2.255, 20.084], [9.136, 7.273, 22.369], [0.391, 8.688, 21.882], [9.372, 9.955, 19.965], [8.96, 2.258, 20.242], [0.388, 9.935, 23.47], [2.319, 2.223, 20.203], [3.889, 6.16, 22.082], [7.932, 8.54, 15.722], [5.031, 4.682, 16.269], [2.137, 7.273, 22.366], [9.125, 0.624, 16.669], [0.375, 1.75, 18.577], [1.446, 4.09, 17.789], [9.138, 8.642, 23.84], [9.137, 0.584, 23.898], [7.363, 3.625, 19.653], [9.273, 4.577, 19.462], [5.654, 8.018, 20.294], [0.389, 3.435, 21.889], [8.984, 0.935, 18.674], [10.808, 8.542, 19.442], [4.002, 3.543, 19.836], [0.324, 6.52, 18.758], [5.639, 2.024, 22.368], [3.889, 8.686, 21.884], [2.137, 5.833, 23.894], [5.637, 5.833, 23.895], [5.485, 5.913, 17.939], [2.138, 2.023, 22.37], [9.139, 3.392, 23.844], [2.228, 0.58, 16.572], [5.65, 4.846, 19.867], [9.134, 5.833, 23.897], [7.386, 6.159, 22.081], [1.885, 9.87, 19.559], [7.391, 8.688, 21.883], [2.137, 8.642, 23.838], [7.39, 0.911, 22.081], [2.139, 0.582, 23.896], [3.797, 8.782, 19.846], [0.387, 4.687, 23.473], [2.123, 9.425, 14.486], [3.802, 4.843, 18.29], [8.934, 7.342, 20.25], [9.14, 2.025, 22.372], [0.385, 6.159, 22.083], [5.664, 9.654, 16.687], [7.05, 10.48, 18.872], [1.349, 1.107, 14.553], [8.0, 4.221, 15.341], [10.032, 4.836, 15.071], [3.935, 7.431, 18.355], [10.264, 2.904, 15.532], [8.344, 2.11, 15.625], [3.912, 2.377, 17.95], [5.649, 3.687, 13.887], [3.208, 7.04, 14.144], [5.695, 1.032, 17.783], [1.107, 8.557, 17.285], [3.282, 8.79, 16.341], [2.714, 0.471, 12.547], [6.369, 5.273, 14.774], [9.95, 8.265, 15.972], [3.063, 8.757, 12.879], [9.52, 4.898, 13.186], [2.091, 7.634, 11.595], [6.903, 7.633, 18.101], [8.749, 1.482, 13.803], [5.046, 8.827, 13.064]]}, "run_times": ["melt and quench of 2 cells with the learned potential PET-MAD, 64 runs (167 atoms): 2,457 to 5,868 s each on 4 vCPUs (AMD EPYC, Intel Xeon).", "r²SCAN relaxation, 128 runs (167 atoms): 83 to 925 s each on 16 vCPUs (AMD EPYC, Intel Xeon).", "HSE06 single point, 4 runs (167 atoms): 431 to 597 s each on 16 vCPUs (AMD EPYC)."]}